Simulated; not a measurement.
{"material": "amorphous SiO₂/largely crystalline HfO₂ with an oxide layer of 50% Ge and 50% Mo", "family": "dipole layers between amorphous silica and largely crystalline hafnia", "design": {"dopant": "Mo", "codopant": "Ge", "share": 50}, "added_cations_1e14_per_cm2": {"Ge": 3.63, "Mo": 3.63}, "method": "Learned potentials made this structure. NEP89 quenched the two films, and PET-MAD relaxed them, and then, with every mass set to 25 u, melted the middle of the stack at 5000 K, held it at 3200 K for 4.5 ps, cooled it to 1400 K in 9 ps and then to 100 K, and relaxed it. r²SCAN at 500 eV (PAW, Γ point, dipole correction) then relaxed it for up to 12 steps, towards 0.12 eV/Å. Atoms tagged 0 stayed where the potentials put them, and those tagged 2 moved as one body. The undoped stacks' and crystalline oxides' values were calculated beforehand in the DFT code, with the same PAW files. A threshold shift is the vacuum step of a blank, which is the same stack with a layer of HfO₂, less this stack's.", "check_against_measurements": "This method missed its check: for six elements, differences between mean shifts were 0.32 V off, where 0.25 was allowed and predicting no change gives 0.44. That supports a large change's direction, and not its size. The other quantities are unchecked. No measured shift was compared for Ge. No measured shift was compared for Mo.", "limits": "There is no silicon channel, gate metal or fixed charge, and the layer was put at the interface by hand. The potentials have no explicit long-range electrostatics. PET-MAD's energies favour large dipoles more than r²SCAN's do, so it probably exaggerates differences between layers. The slab's free faces can set its gap. The melt's height is fixed by an assumed volume for each oxide, which the added thickness mostly repeats.", "note": "This is one small glass. Its step scatters from glass to glass by 0.6 to 1.2 V, depending on the layer, so only the mean of many is a prediction. A state's shares are as the DFT code divides it among the atoms, and another division would give other shares.", "zero_of_the_shifts": "The blank only adds HfO₂ to HfO₂, which should shift nothing, yet its vacuum step lies 0.26 ± 0.05 V from that of the stack with no layer, for an unknown cause. So the zero of these shifts is unsure by about that much, and those from the blank were mostly more negative than the measured ones.", "threshold_shift_of_all_cells_V": {"mean": -0.362, "standard_error": 0.067, "cells": 127, "mean_from_the_stack_with_no_layer": -0.097}, "r2SCAN": {"vacuum_step_hafnia_less_silica_eV": -1.052, "slab_gap_eV": 2.25, "highest_filled_state_shares": {"O": 0.94, "Si": 0.0, "Hf": 0.05, "Mo": 0.01, "Ge": 0.0}, "lowest_empty_state_shares": {"O": 0.4, "Si": 0.0, "Hf": 0.03, "Mo": 0.55, "Ge": 0.02}, "threshold_shift_V": -0.376, "largest_force_left_eV_per_angstrom": 0.088, "dopants": {"Ge": {"effective_coordination_number": 3.97, "oxygen_bond_angstrom": 1.761, "share_of_its_oxygens_on_Si": 0.0, "share_of_its_oxygens_on_Hf": 0.67}, "Mo": {"effective_coordination_number": 4.15, "oxygen_bond_angstrom": 1.805, "share_of_its_oxygens_on_Si": 0.17, "share_of_its_oxygens_on_Hf": 0.5}}, "Si_O_Si_bridges": 45, "oxygens_on_one_Si": 6, "O_O_bonds": 0}, "structure_from_the_learned_potentials": {"cell_angstrom": [10.5, 10.5, 30.0], "elements": "O Si Si Si O O O Si O O O Si Si O Si O Si Si Si O Si O O Si O O O Si Si O O O O O Si O O Si O O Si O O O O Si O O Si O O O O Si O Si O O O Si Si O O Si O O O O O O O O O O O O O O O Hf O O O Hf O O O Hf O O Hf O Hf O O O O Hf O O O Hf O O Hf O O Hf Hf Hf O O O Hf O Hf O O O O O Hf Hf Hf Hf O O O Hf Hf O O Hf O O O Hf Hf Hf O Hf O O O O Mo O O Ge Ge O Mo O O O Mo O O O O O Ge O Mo O O O O O O Ge O", "tags": "0011110000011011100100011010011000111010011111001101010011111000110111101221211111121212122121112112222112212112212122121212211112221222112122211111111111111111111111111111", "positions_angstrom": [[3.377, 3.662, 5.899], [4.443, 4.417, 6.883], [6.935, 6.328, 9.084], [3.67, 2.211, 11.464], [7.287, 5.695, 14.903], [1.387, 6.288, 11.868], [4.053, 10.207, 8.348], [3.452, 9.07, 7.345], [10.32, 10.194, 5.713], [0.429, 7.787, 6.996], [9.6, 4.135, 7.211], [4.997, 8.269, 12.074], [4.774, 10.316, 9.815], [0.727, 4.237, 5.256], [3.996, 3.625, 13.95], [3.86, 0.762, 10.777], [0.549, 7.615, 11.398], [1.226, 7.245, 8.345], [0.24, 4.218, 8.329], [3.118, 4.746, 13.149], [5.361, 7.169, 6.828], [0.87, 9.965, 8.168], [9.397, 2.346, 5.222], [7.95, 8.037, 11.48], [0.64, 1.206, 10.107], [4.699, 8.564, 6.441], [8.018, 1.809, 11.05], [9.644, 3.925, 5.624], [10.428, 0.563, 8.843], [1.423, 8.835, 12.075], [8.96, 0.02, 9.298], [4.219, 6.012, 6.76], [7.773, 5.666, 7.855], [6.551, 6.678, 5.836], [0.674, 2.661, 10.81], [3.829, 2.23, 13.077], [10.423, 3.705, 9.807], [0.819, 9.331, 6.668], [8.591, 9.547, 14.973], [2.749, 7.837, 8.183], [1.814, 3.294, 6.102], [7.837, 7.17, 10.108], [2.226, 2.888, 11.113], [4.293, 9.424, 13.023], [5.565, 4.009, 13.856], [2.956, 5.843, 11.984], [6.019, 4.172, 6.491], [0.948, 5.666, 8.441], [7.765, 0.367, 10.327], [6.291, 0.398, 9.638], [9.992, 1.498, 7.59], [9.492, 7.67, 11.948], [1.41, 1.772, 5.692], [4.618, 4.456, 9.877], [2.364, 9.515, 6.217], [7.235, 5.285, 6.346], [3.955, 7.067, 12.351], [4.809, 3.165, 10.818], [0.616, 7.773, 9.784], [8.691, 2.526, 12.346], [7.118, 4.252, 14.213], [4.112, 3.984, 8.408], [5.928, 7.349, 8.355], [10.37, 1.303, 6.008], [6.056, 5.202, 9.842], [10.273, 2.755, 12.134], [1.483, 3.366, 7.7], [7.849, 9.655, 11.394], [4.896, 8.872, 10.564], [8.649, 1.359, 13.499], [3.453, 5.383, 10.508], [8.346, 4.826, 5.229], [7.986, 3.178, 18.727], [3.396, 5.217, 22.96], [10.394, 10.466, 22.957], [8.663, 1.483, 21.041], [6.894, 7.744, 22.77], [9.702, 4.293, 20.561], [5.198, 1.35, 21.199], [3.282, 1.914, 20.524], [5.786, 4.407, 17.155], [3.295, 4.886, 18.499], [7.084, 0.813, 19.178], [10.396, 3.743, 24.346], [10.378, 9.767, 19.898], [8.644, 2.449, 24.717], [1.897, 3.571, 20.448], [1.645, 1.08, 23.24], [2.414, 2.016, 18.212], [5.144, 7.702, 24.726], [3.396, 3.742, 24.343], [0.882, 10.063, 17.212], [5.147, 1.079, 23.24], [1.872, 6.493, 16.64], [1.614, 6.308, 20.705], [7.022, 6.767, 18.736], [3.394, 2.49, 22.757], [8.853, 3.186, 16.907], [1.531, 1.218, 21.192], [1.649, 4.889, 24.777], [3.395, 10.464, 22.954], [8.645, 6.335, 23.257], [1.644, 2.449, 24.711], [3.208, 7.928, 18.635], [3.374, 7.996, 16.673], [8.645, 10.146, 24.774], [10.396, 5.219, 22.965], [0.194, 7.863, 20.668], [10.394, 8.999, 24.353], [6.576, 6.084, 16.753], [6.724, 4.507, 20.477], [5.145, 2.448, 24.712], [10.388, 2.494, 22.759], [4.096, 3.391, 17.4], [5.146, 4.888, 24.776], [6.71, 7.587, 20.574], [10.386, 7.746, 22.771], [8.642, 7.703, 24.732], [3.438, 9.798, 15.491], [6.894, 2.492, 22.758], [4.98, 6.824, 21.108], [8.644, 1.082, 23.243], [8.3, 5.137, 19.464], [5.147, 6.331, 23.254], [6.896, 3.741, 24.345], [9.897, 7.63, 16.223], [10.418, 4.878, 15.541], [8.665, 6.71, 20.968], [5.194, 0.249, 18.824], [3.395, 8.997, 24.349], [6.897, 5.217, 22.962], [1.646, 10.144, 24.771], [0.046, 2.586, 20.694], [5.144, 10.144, 24.772], [1.642, 7.703, 24.724], [8.647, 4.89, 24.778], [3.567, 8.392, 20.501], [6.732, 2.573, 20.428], [6.895, 8.997, 24.352], [4.88, 2.51, 19.201], [1.645, 6.332, 23.254], [6.896, 10.464, 22.957], [3.393, 7.742, 22.769], [1.763, 8.838, 21.149], [7.687, 3.149, 15.283], [0.186, 6.001, 16.79], [5.2, 9.442, 17.253], [6.124, 0.317, 14.683], [1.897, 5.048, 19.486], [0.908, 1.324, 17.656], [0.115, 2.331, 16.485], [7.926, 0.586, 14.981], [8.631, 9.591, 18.048], [8.194, 1.136, 16.621], [1.692, 0.304, 13.871], [8.746, 10.476, 19.734], [8.053, 9.297, 20.799], [0.522, 4.904, 18.338], [3.532, 3.458, 15.474], [4.918, 1.453, 16.976], [10.154, 1.556, 18.94], [10.134, 8.841, 17.508], [5.532, 9.115, 20.039], [2.451, 9.337, 13.572], [3.457, 0.019, 19.779], [6.546, 7.755, 12.331], [2.047, 8.083, 14.734], [8.66, 5.266, 17.364], [7.953, 3.875, 12.832], [0.015, 7.515, 18.632], [4.895, 0.088, 15.917], [4.897, 6.96, 16.2]]}, "structure_after_r2SCAN": {"cell_angstrom": [10.5, 10.5, 30.0], "elements": "O Si Si Si O O O Si O O O Si Si O Si O Si Si Si O Si O O Si O O O Si Si O O O O O Si O O Si O O Si O O O O Si O O Si O O O O Si O Si O O O Si Si O O Si O O O O O O O O O O O O O O O Hf O O O Hf O O O Hf O O Hf O Hf O O O O Hf O O O Hf O O Hf O O Hf Hf Hf O O O Hf O Hf O O O O O Hf Hf Hf Hf O O O Hf Hf O O Hf O O O Hf Hf Hf O Hf O O O O Mo O O Ge Ge O Mo O O O Mo O O O O O Ge O Mo O O O O O O Ge O", "tags": "0011110000011011100100011010011000111010011111001101010011111000110111101221211111121212122121112112222112212112212122121212211112221222112122211111111111111111111111111111", "positions_angstrom": [[3.377, 3.662, 5.899], [4.443, 4.417, 6.883], [6.928, 6.316, 9.08], [3.673, 2.166, 11.426], [7.327, 5.435, 14.977], [1.402, 6.21, 11.879], [4.053, 10.207, 8.348], [3.452, 9.07, 7.345], [10.32, 10.194, 5.713], [0.429, 7.787, 6.996], [9.6, 4.135, 7.211], [4.992, 8.222, 12.066], [4.78, 10.266, 9.813], [0.727, 4.237, 5.256], [3.995, 3.487, 13.958], [3.857, 0.715, 10.753], [0.57, 7.549, 11.417], [1.226, 7.245, 8.345], [0.24, 4.218, 8.329], [3.167, 4.677, 13.186], [5.361, 7.169, 6.828], [0.87, 9.965, 8.168], [9.397, 2.346, 5.222], [7.967, 7.975, 11.489], [0.633, 1.194, 10.112], [4.699, 8.564, 6.441], [8.063, 1.731, 11.049], [9.644, 3.925, 5.624], [10.428, 0.563, 8.843], [1.431, 8.76, 12.118], [8.97, -0.024, 9.276], [4.219, 6.012, 6.76], [7.773, 5.666, 7.855], [6.551, 6.678, 5.836], [0.685, 2.652, 10.803], [3.796, 2.136, 13.035], [10.429, 3.695, 9.806], [0.819, 9.331, 6.668], [8.884, 9.357, 14.886], [2.749, 7.837, 8.183], [1.814, 3.294, 6.102], [7.844, 7.135, 10.104], [2.245, 2.87, 11.068], [4.287, 9.373, 13.009], [5.576, 3.812, 13.89], [2.971, 5.771, 12.018], [6.019, 4.172, 6.491], [0.948, 5.666, 8.441], [7.788, 0.3, 10.322], [6.303, 0.332, 9.658], [9.992, 1.498, 7.59], [9.505, 7.589, 11.95], [1.41, 1.772, 5.692], [4.633, 4.42, 9.881], [2.364, 9.515, 6.217], [7.235, 5.285, 6.346], [3.946, 7.023, 12.373], [4.829, 3.112, 10.799], [0.638, 7.749, 9.805], [8.743, 2.397, 12.365], [7.132, 4.013, 14.26], [4.112, 3.984, 8.408], [5.928, 7.349, 8.355], [10.37, 1.303, 6.008], [6.06, 5.184, 9.838], [10.309, 2.718, 12.143], [1.483, 3.366, 7.7], [7.886, 9.59, 11.389], [4.883, 8.814, 10.552], [8.749, 1.188, 13.466], [3.477, 5.331, 10.542], [8.346, 4.826, 5.229], [8.069, 2.796, 18.717], [3.41, 4.825, 22.949], [10.408, 10.074, 22.946], [8.686, 1.102, 21.021], [6.908, 7.352, 22.758], [9.803, 3.954, 20.499], [5.218, 0.947, 21.179], [3.299, 1.5, 20.502], [5.829, 4.046, 17.175], [3.342, 4.493, 18.483], [7.114, 0.414, 19.137], [10.409, 3.351, 24.334], [10.363, 9.284, 19.859], [8.657, 2.057, 24.706], [1.923, 3.167, 20.41], [1.659, 0.688, 23.228], [2.458, 1.615, 18.192], [5.158, 7.31, 24.714], [3.41, 3.349, 24.331], [0.931, 9.666, 17.194], [5.16, 0.686, 23.228], [1.88, 6.114, 16.543], [1.663, 5.909, 20.664], [7.017, 6.39, 18.778], [3.407, 2.098, 22.745], [8.906, 2.892, 16.882], [1.542, 0.84, 21.179], [1.663, 4.497, 24.765], [3.409, 10.071, 22.943], [8.659, 5.943, 23.246], [1.658, 2.057, 24.699], [3.215, 7.567, 18.594], [3.359, 7.612, 16.635], [8.659, 9.754, 24.762], [10.41, 4.827, 22.953], [0.208, 7.422, 20.646], [10.408, 8.606, 24.341], [6.57, 5.753, 16.814], [6.753, 4.086, 20.485], [5.159, 2.056, 24.7], [10.401, 2.102, 22.747], [4.144, 3.014, 17.373], [5.159, 4.496, 24.764], [6.723, 7.248, 20.585], [10.4, 7.354, 22.76], [8.656, 7.311, 24.72], [3.573, 9.422, 15.494], [6.908, 2.1, 22.746], [4.997, 6.451, 21.095], [8.658, 0.69, 23.231], [8.311, 4.755, 19.484], [5.161, 5.938, 23.242], [6.91, 3.349, 24.334], [9.925, 7.262, 16.182], [10.328, 4.436, 15.603], [8.682, 6.334, 20.967], [5.217, -0.14, 18.798], [3.409, 8.605, 24.338], [6.911, 4.825, 22.95], [1.66, 9.752, 24.759], [0.061, 2.206, 20.694], [5.158, 9.752, 24.76], [1.656, 7.31, 24.712], [8.661, 4.498, 24.766], [3.57, 8.004, 20.479], [6.75, 2.163, 20.402], [6.909, 8.604, 24.34], [4.914, 2.098, 19.171], [1.659, 5.94, 23.242], [6.91, 10.072, 22.946], [3.407, 7.35, 22.757], [1.762, 8.426, 21.13], [7.692, 2.857, 15.281], [0.199, 5.631, 16.778], [5.362, 9.06, 17.241], [6.292, -0.107, 14.673], [1.936, 4.641, 19.456], [0.947, 0.927, 17.647], [0.149, 1.96, 16.51], [8.074, 0.327, 14.936], [8.667, 9.229, 17.981], [8.265, 0.842, 16.593], [1.721, 0.085, 14.091], [8.786, 10.112, 19.686], [8.043, 8.97, 20.771], [0.594, 4.522, 18.275], [3.538, 3.249, 15.473], [4.962, 1.081, 16.913], [10.214, 1.106, 18.964], [10.164, 8.459, 17.477], [5.536, 8.742, 20.025], [2.472, 9.156, 13.641], [3.468, -0.377, 19.754], [6.544, 7.713, 12.324], [2.059, 7.817, 14.704], [8.67, 4.943, 17.413], [7.966, 3.709, 12.873], [0.024, 7.093, 18.577], [5.056, -0.318, 15.902], [4.881, 6.581, 16.202]]}, "run_times": ["melt and quench of 2 cells with the learned potential PET-MAD, 64 runs (172 atoms): 2,213 to 8,244 s each on 4 vCPUs (AMD EPYC, Intel Xeon).", "r²SCAN relaxation, 128 runs (172 atoms): 115 to 1,035 s each on 16 vCPUs (AMD EPYC, Intel Xeon).", "HSE06 single point, 4 runs (172 atoms): 483 to 725 s each on 16 vCPUs (AMD EPYC, Intel Xeon)."]}